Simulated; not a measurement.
{"formula": "AlBr3", "space_group": "P2_1/c", "property": "relaxed structure and ground state", "method": {"name": "PBE", "program": "dft", "in_general": "The crystal is relaxed with density functional theory in a plane-wave PAW code, using PBE, a GGA functional, with spin. DFT starts from a learned potential's guess (PET-MAD or PET-OMat) where that lies near the starting structure, and from the starting structure too where the guess goes far. A few collinear magnetic orders are tried wherever a moment survives, and the relaxation keeps the starting symmetry unless such an order lowers it. All this is at 0 K, for perfectly ordered crystals, without zero-point energy, spin–orbit coupling, a Hubbard U or long-range dispersion forces."}, "caution": "Some of these results are doubtful; see the notes after them.", "structure": {"cell": {"a": 7.775, "b": 10.193, "c": 9.636, "beta": 96.54}, "sites": [["Al", "4e", 0.1874, 0.071, 0.0616], ["Br", "4e", 0.0937, 0.5519, 0.3483], ["Br", "4e", 0.2356, 0.2172, 0.5088], ["Br", "4e", 0.3872, 0.5456, 0.6986]], "relaxed_in": "PBE", "starting_structure": "a measured one from the Crystallography Open Database", "before_relaxation": {"space_group": "P2_1/c", "cell": {"a": 7.525, "b": 7.095, "c": 10.301, "beta": 96.45}, "sites": [["Al", "4e", 0.1975, 0.0918, 0.0508], ["Br", "4e", 0.0815, 0.5686, 0.3537], ["Br", "4e", 0.2499, 0.1075, 0.5096], ["Br", "4e", 0.4007, 0.5847, 0.6676]]}}, "values": {"volume_Å3_per_atom": 47.42, "density_g_per_cm3": 2.33, "formation_energy_eV_per_atom": -1.12, "band_gap_eV": 4.28, "least_direct_gap_eV": 4.28, "magnetic_order": "none"}, "measured": ["Measured at 293 K: a = 7.525 Å, b = 7.095 Å, c = 10.301 Å and β = 96.45° (Acta Chemica Scandinavica, 1997; COD 1557154). The relaxed volume is 38.8% larger. In the measured cell, the relaxed fractional coordinates put the farthest atom 0.79 Å from its measured place."], "notes_on_the_results": {"notes": ["Relaxed AlBr₃: space group P2_1/c, 16 atoms in the primitive cell, 47.42 Å³ per atom, 2.33 g/cm³", "Neighbours: Al has 4 Br (2 at 2.26 and 2 at 2.45 Å) [AlBr₄ tetrahedron, angles 94 to 121°]. Br1 has 2 Al at 2.45 Å (86° apart). Br2 has 1 Al at 2.26 Å. Br3 has 1 Al at 2.26 Å. The shortest Al–Al distance is 3.35 Å.", "The strongest bonds, judged by their lengths, form separate Al₂Br₆ groups, and the shortest contact between those is Br–Br at 4.21 Å.", "DFT ends in this structure from a learned potential's guess, which lay near the starting structure.", "Formation energy: −1.120 eV per atom, from fcc Al (space group Fm-3m) and solid Br₂ (space group Cmce).", "Magnetism: no moments survive from a start with parallel spins.", "Band gap (PBE): 4.28 eV, direct, at Γ."], "on_the_method": {"caveats": ["Its layers, chains or molecules are all but unbound in this functional, so its volume probably depends on where the relaxation stopped."]}}, "run_times": {"this_calculation": ["PBE single point (16 atoms, 18 k-points, spin-polarised): 14 s on 4 vCPUs (Intel Xeon).", "PBE relaxation, 2 runs (16 atoms): 10 s (16 k-points, 2 steps) and 30 s (18 k-points, 16 steps) on 4 vCPUs.", "PBE relaxation (16 atoms, 60 k-points, 2 steps): 7 s on 16 vCPUs (AMD EPYC).", "PBE single point with band energies (16 atoms, 16 k-points, bands at 51 k-points): 9 s on 16 vCPUs (Intel Xeon).", "PBE single point with band energies (16 atoms, 16 k-points, bands at 6 k-points): 7 s on 4 vCPUs (Intel Xeon).", "Together these used 8.3 vCPU-minutes."]}}